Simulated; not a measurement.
{"formula": "Li2CaEuF8", "space_group": "I-4", "property": "refractive index and optical absorption", "method": {"name": "r²SCAN by independent particles, moved to HSE06's gap, without excitons, local fields, phonons or spin–orbit coupling", "program": "dft", "known_error": "We have no test on magnets, and in our tests on 54 other crystals with direct gaps over 1.2 eV, it missed the refractive index measured below the gap by 3% on average."}, "notes": ["Spin–orbit coupling, which is left out, splits a partly filled f shell, and may change the gap and this spectrum markedly.", "The onsets share the error of HSE06's gap. We have no test on trivalent europium, whose empty 4f level may set the gap, and in our tests on three chalcogenides of divalent europium, whose gaps start from 4f levels, HSE06 was 1 to 1.5 eV narrower than the measured gap.", "Coordinates of k are in the reciprocal axes of the conventional cell.", "The remaining notes are on the crystal's structure and ground state.", "r²SCAN puts Eu's filled 4f levels too high, which narrows the gap of a compound of divalent Eu or closes it, and its volume can be 5% too small. It also binds trivalent Eu too weakly, by about 0.6 eV for each Eu atom beyond its usual error, in our test against measurement.", "Beside the open 4f shell of trivalent Ce, Eu or Yb, the gap in r²SCAN usually opens at the 4f levels, and was 4 to 8 times too narrow in our tests on five oxides.", "r²SCAN can choose the wrong magnetic order, or give one to a crystal that really has none."], "caution": "Some of these results are doubtful; see the notes after them.", "structure": {"cell": {"a": 5.16, "c": 10.889}, "sites": [["Li", "2a", 0, 0, 0], ["Li", "2c", 0, 0.5, 0.25], ["Ca", "2b", 0, 0, 0.5], ["Eu", "2d", 0, 0.5, 0.75], ["F", "8g", 0.1627, 0.2693, 0.911], ["F", "8g", 0.1741, 0.7749, 0.3319]], "relaxed_in": "r²SCAN", "starting_structure": "a calculated one from the Alexandria database"}, "values": {"refractive_index_at_long_wavelengths": 2.75, "electronic_permittivity": 7.56, "refractive_index_at_589_nm": 1.24, "refractive_index_at_589_nm_by_polarisation": {"across c": 1.28, "along c": 1.15}, "birefringence_at_long_wavelengths": 0.828, "birefringence_at_589_nm": 0.288, "abbe_number": null, "onset_of_direct_absorption_at_1_per_μm_eV": 0.52, "onset_above_band_gap_eV": 0.14, "onset_of_direct_absorption_at_10_per_μm_eV": 0.59, "direct_absorption_at_589_nm_per_μm": 5.5, "efficiency_of_an_ideal_solar_cell_0.5_μm_thick_by_direct_absorption_percent": 8.8}, "ground_state": {"method": "r²SCAN", "program": "dft", "energy_above_hull_meV_per_atom": 36, "magnetic_order": "ferromagnetic"}, "notes_on_the_results": {"notes": ["Every transition is moved up by 0.34 eV, which makes the least direct gap 0.52 eV, as in HSE06. The band gap in HSE06 is 0.39 eV, and without phonons nothing is absorbed between the two.", "The transition across r²SCAN's least direct gap, at the zone-boundary point k = (0.5, 0.5, 0), is forbidden or nearly so: its Kane energy 2|p|²/m is under 0.01 eV. No transition at that point up to 3.0 eV higher has a mean Kane energy of 1 eV. But absorption is strong just above that gap, so the transition across the least direct gap doesn't describe the edge.", "The polarisations' onsets lie close together: their spread, from where one reaches 1 per μm to where all do, is 0.03 eV.", "Up to 8 eV, the mean ε₂, smoothed by 0.1 eV, has peaks of 10 at 0.7 eV, 1.3 at 3.0 eV and 0.37 at 5.9 eV.", "Light of 589 nm lies above the direct gap, so the index there is the real part of a complex one, which we haven't tested and which can change fast with the wavelength. The mean index rises by 0.3863 from 656 to 486 nm, for an Abbe number of 0.6, which doesn't count, since the crystal absorbs at or near those wavelengths.", "Sunlight (AM1.5G) offers 67.1 mA/cm² above the band gap of 0.39 eV, of which a film 500 nm thick on a mirror, with no reflection at its front, absorbs 65.7 by direct transitions. With only the radiative loss of a perfect absorber with that gap, a film's efficiency would be 8.8%. That is as uncertain as the absorption near the edge.", "The shift exceeds the gap that it corrects, so the strength of the absorption near the edge is uncertain. Where that absorption is strong, the index is uncertain too, even at long wavelengths. In a magnet one shift for all transitions is crude, and those within an ion's own shell, which colour many such crystals, are missing. Its magnetic order, with its orbitals, has less symmetry than the given structure, and so adds to any difference between polarisations. Domains, or warmth, would average that part out. r²SCAN misplaces the f levels of Eu, so the transitions from or to them are unreliable.", "The order of its spins splits polarisations that the given structure makes alike, so the spread of the onsets is unsure, and the birefringence may owe something to that order.", "The remaining notes are on the crystal's structure and ground state.", "Its Eu has a moment of about 6 μB, which marks it as trivalent, or nearly so. The real trivalent ion has no moment in its ground state, since its orbital moment, which is left out here, cancels its spin. r²SCAN also puts its one empty majority-spin 4f level at or just above the Fermi level, which closes any real gap or makes it far too narrow.", "A distortion to a lower symmetry strains the crystal by up to 1.2% and shifts atoms by up to 0.07 Å, which is averaged out in the structure that is given."]}, "run_times": {"this_property": ["HSE06 single point with band energies, 3 runs (12 atoms, 48 k-points, spin-polarised): from 55 s to 79 s (both of those: bands at 6 k-points) on 16 vCPUs (Intel Xeon), summing to 3.2 min.", "PBEsol+U single point, 2 runs (12 atoms, 16 k-points, spin-polarised): 12 to 16 s each on 4 vCPUs (Intel Xeon).", "PBEsol+U search for the lowest filling of the orbitals (12 atoms, 16 k-points, spin-polarised, light settings): 60 s on 4 vCPUs (Intel Xeon).", "r²SCAN single point with independent-particle optics (12 atoms, 600 k-points, 98 bands, k·p interpolation between the k-points, spin-polarised): 92 s on 16 vCPUs (Intel Xeon).", "r²SCAN single point with independent-particle optics (12 atoms, 600 k-points, 1 k-point for the optics, 32 empty bands, spin-polarised): 3.1 min on 16 vCPUs (Intel Xeon).", "Together these used 2.2 vCPU-hours."]}}